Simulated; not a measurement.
{"formula": "ZnGaAlTe3Se", "space_group": "P1", "property": "second-order optical susceptibility", "method": {"name": "r²SCAN perturbation theory to third order, for the electrons at low frequency with the ions held, on the structure from r²SCAN+rVV10", "program": "The DFT code, with our own scripts for the figures over directions", "known_error": "In our tests on 17 crystals with gaps over 1.5 eV in r²SCAN, a main entry was typically 15% from the one measured with infrared light and at worst 3 times it, in NaNO₂, and small entries were far rougher."}, "notes": ["The response has local fields but no excitons, and keeps r²SCAN's own gap, which is about 1.7 eV on its k-mesh, though a mesh can miss the band edges.", "d is half of χ⁽²⁾, in Voigt's notation with x along a, y along b and z normal to both. Symmetry, and Kleinman's at low frequency, gives the entries that aren't listed, and all change sign in the inverted crystal.", "A powder's d is Kurtz and Perry's root mean square over orientations, which ignores phase matching. The largest d is a size, without its sign.", "The values leave out spin–orbit coupling.", "The remaining notes are on the crystal's structure and ground state.", "The gap in r²SCAN+rVV10 is typically 20 to 30% too narrow, by our tests.", "With spin–orbit coupling a gap in r²SCAN+rVV10 is usually too narrow, so it needn't be nearer the real one than the gap without."], "structure": {"cell": {"a": 5.88, "b": 5.888, "c": 7.097, "alpha": 114.34, "beta": 113.47, "gamma": 90.9}, "sites": [["Zn", "1a", 0, 0, 0], ["Ga", "1a", 0.7545, 0.2795, 0.5137], ["Al", "1a", 0.5208, 0.5218, 0.9972], ["Te", "1a", 0.1401, 0.1224, 0.7361], ["Te", "1a", 0.3795, 0.8783, 0.2717], ["Te", "1a", 0.9107, 0.4169, 0.2707], ["Se", "1a", 0.6247, 0.6392, 0.7482]], "relaxed_in": "r²SCAN+rVV10", "starting_structure": "a calculated one from the Open Quantum Materials Database"}, "values": {"powder_d_pm_per_V": 47.2, "largest_d_with_pump_and_harmonic_polarised_alike_pm_per_V": 77.0, "light_polarised_for_that_d": "at θ = 54° from z and φ = 51° from x", "d_pm_per_V": {"d14": -54.4, "d32": -13.1, "d22": -6.23, "d23": -5.03, "d12": -4.09, "d31": 4.09, "d13": -3.69, "d11": -2.92, "d16": 2.67, "d33": -0.25}, "refractive_indices_for_light_polarised": {"at θ = 65° from z and φ = −49° from x": 2.731, "at θ = 89° from z and φ = 41° from x": 2.804, "at θ = 25° from z and φ = 134° from x": 2.81}, "miller_ratio_pm_per_V": 0.154}, "ground_state": {"method": "r²SCAN+rVV10", "program": "dft", "energy_above_hull_meV_per_atom": 27, "magnetic_order": "none"}, "notes_on_the_results": {"notes": ["Miller's ratio is the powder's d over the cube of the mean linear susceptibility. The run bounds its own numerical error at 0.02 pm/V in an entry of d."]}, "run_times": {"this_property": ["r²SCAN DFPT Raman tensors and χ⁽²⁾ with their ground state (7 atoms, 4×4×4 k-mesh, 384-point k-mesh for the density and further k-points of its own for the field's response): 7.6 min on 16 vCPUs (AMD EPYC)."]}}